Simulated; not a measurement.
{"formula": "CaPb2As2", "space_group": "R-3m", "property": "orbital make-up of the electronic states", "method": {"name": "r²SCAN+rVV10, with Löwdin's projections of the states", "program": "our DFT code", "known_error": "In our tests on 61 crystals, our DFT code and VASP agreed within 0.05 eV on a centre and 1 point on a share nine times in ten, but another choice of orbitals often changes a share by 10 to 60% of itself, and typically moves a centre by 0.1 eV, or by 0.3 for an early metal's d and 0.7 for a metal's p."}, "notes": ["Our DFT code projects the states on free atoms' orbitals, made orthogonal by Löwdin's method, and our own script averages over energy, so counts and shares are approximate.", "A shell's centre is the mean energy of the middle 80% of its filled states, over all its element's atoms, and its marks are the means around their 10% and 90% points. Its count includes its share of the bonds, so a formally empty shell has one too.", "Energies are from the Fermi level, and states are counted down to −17 eV. A shell may have gaps between its marks, so its centre is a mean and needn't be a level. Weight in a distant band can pull a mark far out, and the centre too.", "Densities of states are of both spins, and are converged to about 5%, except beside narrow peaks and in dips. Those at the Fermi level are averaged over about 0.1 eV, so beside a steep edge they take in its tail.", "The rest of the states lies in shells that aren't named, such as most elements' outer s, or in no orbital, as between the atoms. Most metals' empty p shells aren't projected on, so their neighbours' counts and shares take in part of that weight.", "The empty d shell of Ca is projected on for the shares, and not for the counts.", "The d shell of Ca is wide enough to take in part of the neighbours' states, so its weight at the Fermi level can be too high.", "These states are calculated without spin–orbit coupling, which would split Pb 6p.", "The remaining notes are on the crystal's structure and ground state.", "The ground state's two gaps alone don't show whether spin–orbit coupling has inverted the bands."], "caution": "The crystal's structure or ground state is in some doubt; see the notes after the results.", "structure": {"cell": {"a": 4.215, "c": 27.706}, "sites": [["Ca", "3a", 0, 0, 0], ["Pb", "6c", 0, 0, 0.2164], ["As", "6c", 0, 0, 0.3971]], "relaxed_in": "r²SCAN+rVV10", "starting_structure": "a calculated one from the Alexandria database"}, "values": {"filled_shells": {"Pb 6s": {"electrons_per_atom": 1.8, "centre_eV": -8.7, "lower_mark_eV": -12.0, "upper_mark_eV": -3.6}, "Pb 6p": {"electrons_per_atom": 2.0, "centre_eV": null, "lower_mark_eV": null, "upper_mark_eV": -2.0}, "As 4s": {"electrons_per_atom": 1.7, "centre_eV": -11.12, "lower_mark_eV": -12.5, "upper_mark_eV": -7.7}, "As 4p": {"electrons_per_atom": 4.1, "centre_eV": -2.95, "lower_mark_eV": -6.1, "upper_mark_eV": -1.6}}, "states_at_the_fermi_level_per_eV_per_atom": 0.018, "mean_states_per_eV_per_atom_in_ranges_from_the_fermi_level": {"−1.5 to 0 eV": 0.13, "−0.3 to 0 eV": 0.014, "0 to 0.3 eV": 0.063, "0 to 1.5 eV": 0.49}, "shares_at_the_fermi_level_percent": {"Pb 6p": 37, "As 4p": 30, "Pb 6s": 12, "As 4s": 7, "Ca 3d": 3, "the rest": 13}, "states_at_the_fermi_level_per_eV_per_atom_of_its_element": {"Ca 3d": 0.002, "Pb 6s": 0.005, "Pb 6p": 0.017, "As 4s": 0.003, "As 4p": 0.014}}, "ground_state": {"method": "r²SCAN+rVV10", "program": "our DFT code", "energy_above_hull_meV_per_atom": 0, "magnetic_order": "none"}, "notes_on_the_results": {"notes": ["Part of Pb 6p lies far down, among the s bands, which pull its lower mark down to −10.7 eV, and can pull its centre too, which comes out at −3.98 eV, so neither is given as a value.", "Within 1.5 eV of the Fermi level the density of states, per eV and atom and averaged over about 0.1 eV, is highest (0.79) at +1.25 eV. Within 1.5 eV of the Fermi level it is lowest (0.010) at −0.05 eV.", "The remaining notes are on the crystal's structure and ground state.", "The ground state's bands, in r²SCAN+rVV10, touch or overlap only slightly, and that functional can close a real gap."]}, "run_times": {"this_property": ["Our DFT code, r²SCAN+rVV10 single point with density of states, 2 runs (5 atoms, 10×10×10 k-mesh, 18×18×18 k-mesh for the density of states): 36 to 41 s each on 16 vCPUs (Intel Xeon).", "Of these, the runs added for the analysis of the shells (methods run: r²SCAN+rVV10) used 11 vCPU-minutes.", "Of these, the runs added for the analysis of the Fermi level (methods run: r²SCAN+rVV10) used 9.6 vCPU-minutes.", "A calculation may also rest on runs that weren't added for it."]}}